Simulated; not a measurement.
{"material": "Ru₂Si on N-terminated diamond(001)", "family": "contacts to diamond", "design": {"semiconductor": "diamond", "face": "(001)", "contact": "Ru2Si", "termination": "N"}, "name": "Ru₂Si on N-terminated diamond(001)", "semiconductor": "diamond", "semiconductor_face": "(001)", "contact": "Ru2Si", "contact_structure": "Co₂Si type", "contact_space_group": "Pnma", "spin": "none, so any magnetic order is left out", "terminating_element": "N", "segregated_element": null, "method": "Periodic cells of alternating semiconductor and contact, each with two interfaces and its own orientation of the contact, which takes the strain. The learned potential PET-MAD chose each cell's endings and arrangement. Our DFT code then relaxed all but the semiconductor's middle in r²SCAN (PAW, 480 eV). A barrier joins r²SCAN's Fermi level to the bulk's HSE06 band edges through the electrostatic potential in that middle, with spin–orbit coupling in the valence edge. It and the interface energy are means of the cell's two interfaces. The interface energy is against the bulk semiconductor and the strained contact, whose strain energy is the learned potential's, at the chemical potentials given, which are in the middle of any range that is left free, and against the pure element for any added atoms. That with no reservoir has each cell at the potentials that favour it least, of those that the two crystals allow. A relaxation has settled once its forces are under 0.12 eV/Å and the next step promises under 0.03 eV, or once they are under 0.35 eV/Å and two steps have gained under 0.03 eV.", "check_against_measurements": {"summary": "This method failed its comparison with measurements on such contacts. Against published hole barriers of 38 contacts on bare or terminated diamond, it was 0.62 eV off (root mean square), and 0.31 eV too high on average. The difference between two contacts or terminations was 0.66 eV off, which ties with the 0.67 eV of predicting none. Compounds and interface energies are unchecked. That comparison came before terminated faces were made to keep their order, and a rerun of most of those cases was no better. The calculated gap is 5.30 eV, against a measured 5.47 (as quoted by Baumann and Nemanich, Journal of Applied Physics 83, 2072, 1998). So these values are this method's, and aren't known to be a real contact's.", "properties": {}}, "notes": ["with one cell, the barrier is that of the arrangement found, and another search could give a different one", "every interface is clean and at 0 K; the search lets the outer 3 to 4 Å of each crystal mix, which for a reactive metal can take up most or all of the contact, as that may be only 11 Å thick", "the search is short and can miss the lowest arrangement, and the barriers have no image lowering or band bending", "the k-mesh is shifted to leave out the zone's centre, so states at a band's very edge aren't sampled; a negative barrier means that the Fermi level lies in the band, and its size is rough", "VASP supplied the band edges' small steps from the k-mesh to the true extrema, and the spin–orbit shift", "each face has one terminating atom for each of its outer atoms, and the search favoured arrangements that keep that layer on it under the contact"], "electron_barrier_eV": 2.79, "hole_barrier_eV": 2.5, "hse06_band_gap_eV": 5.3, "interface_energy_J_per_m2": 3.42, "interface_energy_with_no_reservoir_J_per_m2": 3.42, "values_are": "means over the cells", "cells_without_a_result": 0, "barrier_standard_error_eV": 0.17, "barrier_standard_error_is": "from the 0.17 eV by which such a contact's cells usually scatter", "chemical_potentials_against_the_elements_eV": {"C": 0.0, "Ru": -0.3, "Si": -0.6}, "cells": [{"contact_face": "(010)", "contact_strains_percent": [2.1, -4.3], "area_angstrom2": 38.0, "formula": "C108N12Ru32Si16", "electron_barrier_eV": 2.79, "hole_barrier_eV": 2.5, "interface_energy_J_per_m2": 3.42, "k_mesh": [6, 4, 1], "largest_force_eV_per_angstrom": 0.335, "relaxation_settled": true, "thickest_mixed_layer_angstrom": 0.0, "contact_atoms": 48, "contact_atoms_over_3.6_angstrom_from_the_semiconductors": 36, "structure_from_the_learned_potential": {"lattice_angstrom": [[5.035, 0.0, 0.0], [0.0, 7.553, 0.0], [-2.46, -3.736, 34.188]], "species": ["Ru", "Ru", "Ru", "Ru", "Si", "Si", "Ru", "Ru", "Ru", "Ru", "Si", "Si", "N", "N", "N", "N", "N", "N", "C", "C", "C", "C", "C", "C", "C", "C", "C", "C", "C", "C", "C", "C", "C", "C", "C", "C", "C", "C", "C", "C", "C", "C", "C", "C", "C", "C", "C", "C", "C", "C", "C", "C", "C", "C", "C", "C", "C", "C", "C", "C", "C", "C", "C", "C", "C", "C", "C", "C", "C", "C", "C", "C", "C", "C", "C", "C", "C", "C", "C", "C", "C", "C", "C", "C", "C", "C", "C", "C", "C", "C", "C", "C", "C", "C", "C", "C", "C", "C", "C", "C", "C", "C", "C", "C", "C", "C", "C", "C", "C", "C", "C", "C", "C", "C", "C", "C", "C", "C", "C", "C", "C", "C", "C", "C", "C", "C", "N", "N", "N", "N", "N", "N", "Si", "Si", "Ru", "Ru", "Ru", "Ru", "Si", "Si", "Ru", "Ru", "Ru", "Ru", "Ru", "Si", "Ru", "Ru", "Ru", "Si", "Si", "Si", "Ru", "Ru", "Ru", "Ru", "Ru", "Si", "Ru", "Ru", "Ru", "Si", "Si", "Si", "Ru", "Ru", "Ru", "Ru"], "cartesian_positions_angstrom": [[3.955, 2.661, -12.436], [1.423, 7.327, -12.38], [3.227, 5.33, -12.611], [0.73, 4.664, -12.486], [4.035, 0.075, -12.436], [1.532, 2.401, -12.385], [4.838, 6.107, -10.489], [2.621, 3.972, -10.473], [0.057, 1.298, -10.436], [2.577, 1.203, -10.435], [5.045, 3.717, -10.229], [2.412, 6.319, -10.235], [3.812, 1.256, -8.847], [1.297, 1.259, -8.856], [1.274, 3.794, -8.868], [3.806, 3.764, -8.811], [3.721, 6.285, -8.796], [1.217, 6.306, -8.852], [1.285, 2.528, -8.017], [3.788, 7.54, -7.998], [3.787, 2.52, -7.998], [1.255, 7.552, -7.999], [3.772, 5.028, -7.975], [1.252, 5.043, -8.001], [2.525, 7.551, -7.112], [2.528, 2.511, -7.11], [0.014, 2.516, -7.114], [2.515, 5.027, -7.099], [5.039, 0.004, -7.111], [5.034, 5.037, -7.099], [2.514, 1.256, -6.223], [5.041, 3.772, -6.216], [2.522, 6.294, -6.226], [2.517, 3.772, -6.217], [5.043, 1.261, -6.222], [5.041, 6.288, -6.218], [1.264, 1.264, -5.327], [1.266, 3.774, -5.329], [3.778, 3.774, -5.332], [3.78, 1.268, -5.332], [1.265, 6.3, -5.332], [3.78, 6.295, -5.334], [1.257, 5.035, -4.45], [1.26, 2.522, -4.445], [1.259, 0.004, -4.444], [3.776, 2.524, -4.446], [3.779, 5.033, -4.45], [3.777, 0.001, -4.45], [2.518, 0.0, -3.561], [2.518, 2.518, -3.561], [2.518, 5.036, -3.561], [0.0, 0.0, -3.561], [0.0, 2.518, -3.561], [0.0, 5.036, -3.561], [2.518, 1.259, -2.67], [2.518, 3.777, -2.67], [2.518, 6.294, -2.67], [0.0, 1.259, -2.67], [0.0, 3.777, -2.67], [5.036, 6.294, -2.67], [3.777, 6.294, -1.78], [3.777, 1.259, -1.78], [3.777, 3.777, -1.78], [1.259, 6.294, -1.78], [1.259, 1.259, -1.78], [1.259, 3.777, -1.78], [3.777, 7.553, -0.89], [3.777, 2.518, -0.89], [3.777, 5.036, -0.89], [1.259, 7.553, -0.89], [1.259, 2.518, -0.89], [1.259, 5.036, -0.89], [0.0, 5.036, 0.0], [0.0, 0.0, 0.0], [0.0, 2.518, 0.0], [2.518, 5.036, 0.0], [2.518, 0.0, 0.0], [2.518, 2.518, 0.0], [0.0, 6.294, 0.89], [0.0, 1.259, 0.89], [0.0, 3.777, 0.89], [2.518, 6.294, 0.89], [2.518, 1.259, 0.89], [2.518, 3.777, 0.89], [1.259, 3.777, 1.78], [1.259, 6.294, 1.78], [1.259, 1.259, 1.78], [3.777, 3.777, 1.78], [3.777, 6.294, 1.78], [3.777, 1.259, 1.78], [1.259, 5.036, 2.67], [1.259, 7.553, 2.67], [1.259, 2.518, 2.67], [3.777, 5.036, 2.67], [3.777, 7.553, 2.67], [3.777, 2.518, 2.67], [2.518, 2.518, 3.561], [2.518, 5.036, 3.561], [2.518, 0.0, 3.561], [5.036, 2.518, 3.561], [5.036, 5.036, 3.561], [5.036, 0.0, 3.561], [5.034, 3.774, 4.454], [-0.002, 6.296, 4.447], [2.51, 1.256, 4.453], [2.522, 3.777, 4.446], [2.52, 6.296, 4.448], [5.039, 1.257, 4.452], [1.262, 3.788, 5.339], [1.259, 6.303, 5.335], [3.774, 3.774, 5.342], [1.257, 1.267, 5.348], [3.776, 6.296, 5.336], [3.776, 1.254, 5.34], [3.778, 5.038, 6.217], [1.254, 0.007, 6.228], [1.265, 5.047, 6.222], [1.26, 2.528, 6.228], [3.775, 2.513, 6.227], [3.766, 0.002, 6.237], [0.004, 5.038, 7.095], [2.531, 5.03, 7.12], [-0.0, 0.0, 7.12], [2.494, 7.546, 7.133], [2.529, 2.52, 7.126], [5.027, 2.524, 7.114], [-0.011, 6.304, 7.937], [2.561, 3.768, 7.976], [0.048, 3.781, 7.927], [2.506, 6.281, 7.984], [2.495, 1.257, 7.983], [5.014, 1.265, 7.975], [3.776, 6.343, 9.35], [1.349, 3.755, 9.354], [3.732, 1.212, 9.564], [1.212, 1.324, 9.565], [1.188, 6.113, 9.603], [3.944, 3.95, 9.611], [2.261, 0.116, 11.511], [4.784, 2.446, 11.553], [3.061, 5.405, 11.611], [2.364, 2.738, 11.513], [0.56, 4.735, 11.715], [4.873, 7.41, 11.557], [0.76, 1.561, 13.575], [1.673, 3.883, 13.654], [4.025, 3.652, 13.624], [3.274, 1.002, 13.571], [1.525, 6.472, 13.622], [4.185, 6.206, 13.62], [4.73, 2.43, 15.635], [2.216, 0.13, 15.643], [0.573, 4.784, 15.627], [3.091, 5.339, 15.625], [2.32, 2.646, 15.654], [4.843, 7.46, 15.637], [0.753, 1.553, 17.682], [1.631, 3.905, 17.672], [4.041, 3.688, 17.654], [3.272, 0.997, 17.683], [1.526, 6.428, 17.676], [4.15, 6.202, 17.664], [4.69, 2.46, 19.653], [2.178, 0.135, 19.692], [0.565, 4.778, 19.73], [3.09, 5.335, 19.743], [2.341, 2.685, 19.685], [4.838, 7.412, 19.686]]}, "structure_relaxed_in_r2scan": {"lattice_angstrom": [[5.035, 0.0, 0.0], [0.0, 7.553, 0.0], [-2.459, -3.713, 34.21]], "species": ["Ru", "Ru", "Ru", "Ru", "Si", "Si", "Ru", "Ru", "Ru", "Ru", "Si", "Si", "N", "N", "N", "N", "N", "N", "C", "C", "C", "C", "C", "C", "C", "C", "C", "C", "C", "C", "C", "C", "C", "C", "C", "C", "C", "C", "C", "C", "C", "C", "C", "C", "C", "C", "C", "C", "C", "C", "C", "C", "C", "C", "C", "C", "C", "C", "C", "C", "C", "C", "C", "C", "C", "C", "C", "C", "C", "C", "C", "C", "C", "C", "C", "C", "C", "C", "C", "C", "C", "C", "C", "C", "C", "C", "C", "C", "C", "C", "C", "C", "C", "C", "C", "C", "C", "C", "C", "C", "C", "C", "C", "C", "C", "C", "C", "C", "C", "C", "C", "C", "C", "C", "C", "C", "C", "C", "C", "C", "C", "C", "C", "C", "C", "C", "N", "N", "N", "N", "N", "N", "Si", "Si", "Ru", "Ru", "Ru", "Ru", "Si", "Si", "Ru", "Ru", "Ru", "Ru", "Ru", "Si", "Ru", "Ru", "Ru", "Si", "Si", "Si", "Ru", "Ru", "Ru", "Ru", "Ru", "Si", "Ru", "Ru", "Ru", "Si", "Si", "Si", "Ru", "Ru", "Ru", "Ru"], "cartesian_positions_angstrom": [[3.958, 2.66, -12.484], [1.417, 7.323, -12.438], [3.209, 5.302, -12.608], [0.713, 4.667, -12.539], [4.027, 0.066, -12.443], [1.529, 2.386, -12.417], [4.81, 6.117, -10.528], [2.557, 3.95, -10.505], [0.079, 1.307, -10.478], [2.604, 1.187, -10.477], [5.005, 3.72, -10.281], [2.383, 6.315, -10.292], [3.824, 1.259, -8.866], [1.306, 1.255, -8.877], [1.24, 3.786, -8.861], [3.785, 3.764, -8.821], [3.706, 6.281, -8.804], [1.21, 6.293, -8.859], [1.276, 2.52, -8.024], [3.78, 7.546, -8.009], [3.778, 2.513, -8.003], [1.254, 7.55, -8.022], [3.768, 5.03, -7.989], [1.246, 5.032, -8.012], [2.515, 7.553, -7.121], [2.517, 2.518, -7.122], [0.008, 2.514, -7.125], [2.513, 5.034, -7.112], [5.036, 0.003, -7.128], [5.033, 5.043, -7.11], [2.515, 1.258, -6.235], [5.042, 3.776, -6.236], [2.515, 6.294, -6.226], [2.514, 3.776, -6.227], [5.032, 1.256, -6.236], [5.039, 6.302, -6.226], [1.256, 1.268, -5.346], [1.258, 3.78, -5.337], [3.781, 3.784, -5.345], [3.774, 1.265, -5.34], [1.259, 6.302, -5.334], [3.777, 6.298, -5.34], [1.26, 5.04, -4.449], [1.258, 2.522, -4.45], [1.258, 0.011, -4.452], [3.776, 2.527, -4.453], [3.777, 5.039, -4.45], [3.777, 0.003, -4.452], [2.518, 0.0, -3.561], [2.518, 2.518, -3.561], [2.518, 5.036, -3.561], [0.0, 0.0, -3.561], [0.0, 2.518, -3.561], [0.0, 5.036, -3.561], [2.518, 1.259, -2.67], [2.518, 3.777, -2.67], [2.518, 6.294, -2.67], [0.0, 1.259, -2.67], [0.0, 3.777, -2.67], [5.036, 6.294, -2.67], [3.777, 6.294, -1.78], [3.777, 1.259, -1.78], [3.777, 3.777, -1.78], [1.259, 6.294, -1.78], [1.259, 1.259, -1.78], [1.259, 3.777, -1.78], [3.777, 7.553, -0.89], [3.777, 2.518, -0.89], [3.777, 5.036, -0.89], [1.259, 7.553, -0.89], [1.259, 2.518, -0.89], [1.259, 5.036, -0.89], [0.0, 5.036, 0.0], [0.0, 0.0, 0.0], [0.0, 2.518, 0.0], [2.518, 5.036, 0.0], [2.518, 0.0, 0.0], [2.518, 2.518, 0.0], [0.0, 6.294, 0.89], [0.0, 1.259, 0.89], [0.0, 3.777, 0.89], [2.518, 6.294, 0.89], [2.518, 1.259, 0.89], [2.518, 3.777, 0.89], [1.259, 3.777, 1.78], [1.259, 6.294, 1.78], [1.259, 1.259, 1.78], [3.777, 3.777, 1.78], [3.777, 6.294, 1.78], [3.777, 1.259, 1.78], [1.259, 5.036, 2.67], [1.259, 7.553, 2.67], [1.259, 2.518, 2.67], [3.777, 5.036, 2.67], [3.777, 7.553, 2.67], [3.777, 2.518, 2.67], [2.518, 2.518, 3.561], [2.518, 5.036, 3.561], [2.518, 0.0, 3.561], [5.036, 2.518, 3.561], [5.036, 5.036, 3.561], [5.036, 0.0, 3.561], [5.036, 3.775, 4.453], [-0.001, 6.296, 4.453], [2.518, 1.259, 4.451], [2.518, 3.775, 4.447], [2.517, 6.297, 4.449], [5.035, 1.258, 4.452], [1.264, 3.775, 5.342], [1.262, 6.296, 5.342], [3.772, 3.775, 5.34], [1.261, 1.262, 5.343], [3.772, 6.294, 5.344], [3.775, 1.258, 5.346], [3.782, 5.032, 6.226], [1.254, 0.005, 6.234], [1.264, 5.037, 6.227], [1.259, 2.515, 6.238], [3.773, 2.515, 6.235], [3.77, 0.001, 6.237], [0.011, 5.034, 7.107], [2.532, 5.026, 7.126], [-0.003, -0.005, 7.122], [2.5, 7.539, 7.135], [2.523, 2.517, 7.135], [5.026, 2.521, 7.122], [-0.008, 6.298, 7.941], [2.561, 3.769, 7.978], [0.066, 3.783, 7.925], [2.536, 6.274, 7.974], [2.468, 1.256, 7.987], [4.987, 1.253, 7.979], [3.808, 6.341, 9.396], [1.383, 3.749, 9.406], [3.696, 1.202, 9.59], [1.172, 1.323, 9.59], [1.225, 6.117, 9.62], [3.985, 3.943, 9.643], [2.246, 0.124, 11.529], [4.782, 2.444, 11.553], [3.063, 5.395, 11.656], [2.356, 2.737, 11.552], [0.566, 4.759, 11.714], [4.852, 7.402, 11.596], [0.732, 1.566, 13.599], [1.662, 3.902, 13.661], [4.038, 3.65, 13.629], [3.243, 1.029, 13.599], [1.52, 6.506, 13.643], [4.155, 6.223, 13.649], [4.742, 2.458, 15.655], [2.22, 0.13, 15.67], [0.587, 4.801, 15.635], [3.102, 5.332, 15.626], [2.313, 2.662, 15.658], [4.826, 7.475, 15.652], [0.728, 1.549, 17.687], [1.609, 3.893, 17.667], [4.037, 3.689, 17.664], [3.248, 1.019, 17.696], [1.525, 6.429, 17.672], [4.13, 6.22, 17.652], [4.688, 2.45, 19.66], [2.195, 0.13, 19.675], [0.582, 4.785, 19.723], [3.107, 5.322, 19.725], [2.312, 2.702, 19.692], [4.83, 7.397, 19.679]]}}], "run_times": ["structure search with the learned potential PET-MAD, 2 runs (168 to 176 atoms): 1,005 to 1,565 s each on 16 vCPUs (AMD EPYC).", "r²SCAN relaxation in our DFT code (168 atoms): 813 s on 16 vCPUs (AMD EPYC).", "r²SCAN single point in our DFT code (168 atoms): 843 s on 16 vCPUs (Intel Xeon)."]}